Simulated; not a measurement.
{"formula": "CaWO4", "space_group": "P2/c", "property": "relaxed structure and formation energy", "method": {"name": "r²SCAN", "program": "dft", "known_error": "On oxides and halides in our tests, it missed measured formation enthalpies by 0.07 eV per atom and volumes by 1% on average. Its competing phases and elements may have used one too. Put on one zero, their energies agreed within 0.13 meV per atom in nine of ten, but about one magnetic run in fifty ended in another state."}, "notes": ["A learned potential took the relaxation's first steps, and DFT finished it. No distortion of lower symmetry was looked for, except any that an order of spins or orbitals brings, so the crystal may be unstable against one.", "The values with spin–orbit coupling rest on a further run, with no atom moved. All the others leave it out.", "The hull is built from a list of measured and predicted phases of these elements, in the same method. Most of those were relaxed by a learned potential and then loosely by DFT, which in a few left the potential's cell as it was.", "In our tests the cohesive energies of 22 transition metals missed by 0.4 eV per atom on average, and a compound carries its elements' errors in proportion.", "A label such as O1 counts that element's sites, in the structure's order.", "The formation energy is relative to fcc Ca, bcc W and O₂ molecules.", "In a wide-gap oxide of Ti, V, Nb, Ta, Mo or W, the gap in r²SCAN is typically 0 to 15% below the measured edge of absorption, by our tests."], "values": {"formation_energy_eV_per_atom": -2.843, "energy_above_hull_meV_per_atom": 33, "cohesive_energy_eV_per_atom": 6.41, "band_gap_eV": 3.86, "gap_is_direct": false, "least_direct_gap_eV": 4.01, "density_g_per_cm3": 6.27, "volume_Å3_per_atom": 12.71, "magnetic_order": "none", "formation_energy_with_spin_orbit_eV_per_atom": -2.834, "band_gap_with_spin_orbit_eV": 3.84, "least_direct_gap_with_spin_orbit_eV": 3.99, "dimensions_of_bonding": 3, "is_polar": false, "nearest_neighbours_Å": {"W–O": 1.78, "Ca–O": 2.29}, "neighbours": {"Ca": "8 O (6 at 2.29 to 2.49 and 2 at 2.85 Å)", "W": "6 O (2 at 1.78, 2 at 1.91 and 2 at 2.19 Å) [WO₆ octahedron, uneven bonds, angles 71 to 108°]", "O1": "1 W at 1.78 Å and 2 Ca at 2.32 and 2.49 Å", "O2": "2 W at 1.91 and 2.19 Å and 2 Ca at 2.29 and 2.85 Å"}, "shortest_distances_of_other_pairs_Å": {"W–W": 3.34, "Ca–W": 3.56, "Ca–Ca": 3.62}, "lowest_mixture_of_other_formulas": [{"formula": "Ca2WO5", "space_group": "P2_1/c", "share_of_atoms": 0.667, "formation_energy_eV_per_atom": -2.954, "structure_is_from": "the Materials Project"}, {"formula": "WO3", "space_group": "Pbcn", "share_of_atoms": 0.333, "formation_energy_eV_per_atom": -2.313, "structure_is_from": "the Materials Project"}], "energy_above_that_mixture_meV_per_atom": -103}, "measured": ["Measured on CaWO4 (I41/a): density 6.062 g/cm³ (293 K).", "Measured on CaWO4 (scheelite, I41/a): density 6.1 g/cm³ (synthetic).", "Measured on CaWO4 (scheelite, I41/a): density 6.06 g/cm³ (298 K).", "Measured on CaWO4 (I41/a): formation enthalpy -392.5 kcal/mol (298 K).", "Measured on CaWO4 (scheelite, I41/a): formation enthalpy -1684 kJ/mol (298 K).", "Measured on CaWO4 (scheelite, I41/a): formation enthalpy -1645.2 kJ/mol, or -2.8419 eV/atom (298.15 K).", "Measured on CaWO4 (I41/a): volume 13.02 Å³/atom (298 K, diffraction).", "Measured on CaWO4 (I41/a): volume 13.03 Å³/atom (diffraction)."], "structure": {"cell": {"a": 5.161, "b": 5.713, "c": 5.189, "beta": 94.28}, "sites": [["Ca", "2e", 0, 0.2209, 0.25], ["W", "2f", 0.5, 0.6844, 0.25], ["O", "4g", 0.2647, 0.1157, 0.6121], ["O", "4g", 0.2901, 0.4169, 0.0164]], "relaxed_in": "r²SCAN", "before_relaxation": {"source": "a guess, made by putting other elements into another crystal's structure, and relaxing or resizing it with learned potentials", "space_group": "P2/c", "cell": {"a": 5.171, "b": 5.7, "c": 5.184, "beta": 93.5}, "sites": [["Ca", "2e", 0, 0.2195, 0.25], ["W", "2f", 0.5, 0.6851, 0.25], ["O", "4g", 0.2655, 0.1154, 0.6129], ["O", "4g", 0.2896, 0.4185, 0.0163]]}}, "notes_on_the_results": {"notes": ["Through its 8 O, Ca shares edges with 4 Ca and 4 W, and corners with 4 W. Through its 6 O, W shares edges with 4 Ca and 2 W, and corners with 4 Ca.", "The crystal lies 33 meV per atom above another structure of this formula, a measured one (COD 9009627) in space group I4_1/a. That structure has a formation energy of −2.876 eV per atom and 13.0 Å³ per atom, and is listed with 12 atoms in its primitive cell. On its own mesh of k-points, that structure's gap is 4.6 eV in r²SCAN.", "The relaxed crystal is itself among the listed phases, one built by analogy with a form of MgWO₄.", "No moments survive from a start with parallel spins.", "The band gap is indirect, from Γ to a point near k = (0.22, 0.5, 0.23). The least direct gap lies at a point near k = (0, 0.3, 0). Here k is in the reciprocal axes of the conventional cell."]}, "run_times": {"relaxation_and_ground_state": ["The learned potential PET-MAD, first guess at the structure, which DFT may not use (12 atoms): 13 s on 4 vCPUs (AMD EPYC).", "r²SCAN single point, 3 runs (12 atoms): from 5 s (36 k-points) to 15 s (240 k-points) on 4 vCPUs (AMD EPYC), summing to 31 s.", "r²SCAN relaxation (12 atoms, 60 k-points, 8 steps): 15 s on 4 vCPUs (AMD EPYC).", "r²SCAN single point with band energies (12 atoms, 60 k-points, bands at 126 k-points): 6 s on 16 vCPUs (AMD EPYC).", "r²SCAN single point with band energies, 2 runs (12 atoms, 60 k-points): 7 s (bands at 10 k-points) and 9 s (bands at 24 k-points) on 4 vCPUs (AMD EPYC).", "r²SCAN+SOC single point with band energies (12 atoms, 36 k-points, bands at 15 k-points): 7 s on 16 vCPUs (AMD EPYC).", "Together these used 8.5 vCPU-minutes."]}}